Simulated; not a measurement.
{"formula": "CsBr3", "space_group": "Pnma", "property": "lattice thermal conductivity", "of": {"temperature_K": 600}, "method": {"name": "the phonons' Boltzmann equation with three-phonon, four-phonon and isotope scattering, and wave-like tunnelling between branches, on forces from r²SCAN+rVV10", "program": "The DFT code, phono3py 4.13 and FourPhonon 1.3, with our own scripts for the force constants", "known_error": "In our tests near 300 K, some in PBEsol, crystals that were too anharmonic for this method or had imaginary modes came out at 0.3 to 4 times the measured value."}, "notes": ["An element's sites are numbered in the order in which the structure lists them.", "Wavevectors q are in the reciprocal axes of the conventional cell.", "The remaining notes are on the crystal's structure and ground state.", "The gap of a halide in r²SCAN+rVV10 is typically 25 to 35% too narrow, by our tests."], "caution": "Some of these results are doubtful; see the notes after them.", "values": {"conductivity_W_per_m_K": null}, "structure": {"cell": {"a": 9.818, "b": 6.451, "c": 9.57}, "sites": [["Cs", "4c", 0.1837, 0.25, 0.0406], ["Br", "4c", 0.1206, 0.25, 0.5604], ["Br", "4c", 0.3237, 0.25, 0.3778], ["Br", "4c", 0.4361, 0.25, 0.7593]], "relaxed_in": "r²SCAN+rVV10", "starting_structure": "a calculated one from the Materials Project"}, "ground_state": {"method": "r²SCAN+rVV10", "program": "dft", "energy_above_hull_meV_per_atom": 0, "magnetic_order": "none"}, "notes_on_the_results": {"notes": ["The conductivity isn't settled, since in displacements as large as thermal motion's at 600 K the cubic forces are 42.2% of the harmonic ones, and we trust force constants of the lattice at rest only up to 30%. The fitted force constants give no imaginary phonon.", "Its phonons' widths are on average 21.9% of their frequencies, counting none as over 100%, where we trust this perturbation theory only up to 8%. Without four-phonon scattering, whose calculated rates are unsure once they are so high, the mean width would be 13.6%. The solution itself came to 0.21 W/(m K), as a mean over directions. That and the figures below may be far off, and count as no values. In our tests, crystals that were too anharmonic mostly came out at 0.4 to 0.9 times their measured conductivities, but CuI at 4 times. The force constants were fitted to the forces in 86 randomly displaced supercells, with Born charges found by perturbation theory with r²SCAN.", "By direction, the solution came to 0.23 W/(m K) along a, 0.16 along b and 0.23 along c.", "The heat capacity is 1.09 MJ/(m³ K). In displacements as large as classical thermal motion's, the cubic forces are 42% of the harmonic ones. The strongest bonds set that figure, which says little of a loosely held atom. Over all the modes, most of which carry little heat, the phonons' widths are on average 21.9% of their frequencies, and would be 13.6% without four-phonon scattering. Four-phonon collisions make 31% of the scattering of those that carry the heat.", "Half of the heat is carried by phonons below 19 cm⁻¹, and nine tenths below 66, in a spectrum that reaches 228 and whose widest gap runs from 157 to 193. Half is carried by free paths of over 1.2 nm, in modes that hold 2.1% of the heat capacity. Half is carried by phonons that are faster than 0.98 km/s, and half by those that live longer than 1.1 ps. These medians follow whichever modes still carry the heat, so more scattering can raise them.", "By frequency, in steps of 20 cm⁻¹ from zero, the shares of the heat are 51, 24, 13, 5, 2 and 1%, with 4% above 120. By branch, counted from the lowest at each wavevector, the first 6 carry 19, 18, 18, 5, 3 and 3%, and the other 42 together 34%.", "These are the 8 modes with the largest shares of the heat on this mesh of 441 wavevectors, each with its number of equivalent wavevectors, its frequency, speed and lifetime, and their joint share: branch 3 at q = (0, 0, 1/7), ×2, 11 cm⁻¹, 2.2 km/s, 8.6 ps, 3.0%; branch 3 at q = (1/7, 0, 0), ×2, 10 cm⁻¹, 2.1 km/s, 10 ps, 3.0%; branch 3 at q = (0, 1/9, 1/7), ×4, 15 cm⁻¹, 1.9 km/s, 4.2 ps, 2.0%; branch 3 at q = (1/7, 1/9, 0), ×4, 15 cm⁻¹, 2.0 km/s, 3.2 ps, 1.8%; branch 3 at q = (0, 1/9, 0), ×2, 13 cm⁻¹, 2.2 km/s, 4.0 ps, 1.7%; branch 2 at q = (0, 1/9, 1/7), ×4, 10 cm⁻¹, 1.5 km/s, 5.6 ps, 1.6%; branch 3 at q = (1/7, 0, 1/7), ×4, 16 cm⁻¹, 2.1 km/s, 3.0 ps, 1.6%; branch 2 at q = (1/7, 1/9, 1/7), ×8, 13 cm⁻¹, 1.4 km/s, 3.3 ps, 1.5%. The modes nearest Γ also stand for the longer waves that the mesh misses, so their shares, and those of the lowest frequencies, depend on the mesh. The four-phonon rates are sampled at random, so the lifetime and share of a mode that is scattered mostly that way can be far off.", "It would be 19% higher without four-phonon scattering, the same with one isotope of each element, and the same by relaxation times, which treat every collision as resisting the flow. Tunnelling between modes gives 64% of it, or 0.13 W/(m K), which is left out of the shares of the heat above. Our own correction for the longest sound waves, which phono3py's mesh samples poorly, gives 4% of the conductivity. In grains of 100 nm, whose walls scatter every phonon, it is 0.20 W/(m K), or 95% as much. That includes 0.13 W/(m K) of tunnelling, which was calculated again with the walls' scattering added to the modes' widths. Of the heat in those grains, tunnelling aside, half is carried below 20 cm⁻¹ and nine tenths below 67, and the lowest three branches carry 53%. With tunnelling, the conductivity within such a grain is 0.23 W/(m K) along a, 0.16 along b and 0.23 along c. Tunnelling isn't calculated again for the mean values without four-phonon scattering and with one isotope of each element, but is held at 0.13 W/(m K).", "By the fitted force constants, the lowest optical mode at Γ is 20 cm⁻¹, moving the atoms mostly along b, with 51% of its kinetic energy on Cs and 49% on Br (35% on Br2 and 14% on Br1); and the lowest mode of the waves that double the cell, at q = (0, 0, 1/2), is 13 cm⁻¹, moving the atoms mostly along b, with 59% of its kinetic energy on Br (26% on Br2 and 18% on Br1) and 41% on Cs. Under 40 cm⁻¹ the fit can be off by tens of cm⁻¹, and can hide a weak instability. A mode can be low because its atoms are heavy, so these shares needn't show which atom is held most loosely.", "At 600 K its phonons are strongly damped. Heat then also shifts their frequencies, which is left out, and can change the value by a third or more.", "A separate calculation of its harmonic spectrum, by frozen waves, found no imaginary mode at its own wavevectors."]}, "run_times": {"this_property": ["Drawing of randomly displaced supercells: 1 s on 4 vCPUs (AMD EPYC).", "r²SCAN+rVV10 single point, 90 runs: from 4 s (48 atoms, 2 k-points) to 22 s (80 atoms, 4 k-points) on 16 vCPUs (AMD EPYC), summing to 17 min.", "r²SCAN DFPT permittivity and Born charges with their ground state (16 atoms, 24 k-points, further k-points of its own for the field's response): 17 s on 16 vCPUs (AMD EPYC).", "phono3py and FourPhonon, phonon Boltzmann transport with three-phonon scattering and randomly sampled four-phonon processes, after a fit of force constants to given forces (16 atoms, 441 three-phonon q-points): 3.0 min on 16 vCPUs (AMD EPYC).", "Together these used 5.5 vCPU-hours."]}}